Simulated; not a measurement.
{"formula": "USeCl", "space_group": "P-1", "property": "band gap", "method": {"name": "HSE06, without phonons or spin–orbit coupling", "program": "dft", "known_error": "We have no test on such magnets, and in our tests on four magnetic dioxides of actinides HSE06 missed the measured gap by 0.3 eV on average."}, "notes": ["Whether the gap is direct is left open, since the calculated cell is nearly 2 copies of a smaller one, whose bands it folds together.", "Spin–orbit coupling, which is left out, splits a partly filled f shell, and may change this gap markedly.", "The remaining notes are on the crystal's structure and ground state.", "A partly filled 5f shell has several states in r²SCAN, and a calculation can end in one that is up to 0.1 eV per atom above the lowest, with another gap and another ranking of the magnetic orders. An order of the 5f electrons can distort a crystal far more here than it really does: in our tests it strained a cubic one by 3.5%.", "The ground state's moments on uranium are the spins alone, without the orbital moments that spin–orbit coupling brings. The real moments on uranium, and their order, may be quite different, or they may vanish.", "r²SCAN puts the filled 5f levels of uranium too high and the empty ones too low, so the real gap may be much wider than r²SCAN's.", "r²SCAN+rVV10 can choose the wrong magnetic order, or give one to a crystal that really has none."], "caution": "The crystal's structure or ground state is in some doubt; see the notes after the results.", "values": {"band_gap_eV": 1.65, "gap_type": null, "least_direct_gap_eV": null, "band_gap_with_spin_orbit_eV": null}, "structure": {"cell": {"a": 5.678, "b": 7.278, "c": 8.784, "alpha": 89.82, "beta": 89.81, "gamma": 71.61}, "sites": [["U", "2i", 0.1703, 0.1987, 0.1245], ["U", "2i", 0.171, 0.1975, 0.6267], ["Se", "2i", 0.2815, 0.9162, 0.3751], ["Se", "2i", 0.2813, 0.9156, 0.876], ["Cl", "2i", 0.2378, 0.4359, 0.3737], ["Cl", "2i", 0.2433, 0.4361, 0.8747]], "relaxed_in": "r²SCAN+rVV10", "starting_structure": "a calculated one from the Alexandria database"}, "ground_state": {"method": "r²SCAN+rVV10", "program": "dft", "energy_above_hull_meV_per_atom": 69, "band_gap_eV": 0.61, "band_gap_with_spin_orbit_eV": 0.46, "magnetic_order": "ferromagnetic", "kind_of_order_is_decided_in_this_method": false}, "notes_on_the_results": {"notes": ["HSE06 with spin–orbit coupling isn't set up here for magnets. The change that the coupling makes in r²SCAN+rVV10 would leave a gap of 1.49 eV, but what it does to this partly filled shell there needn't hold in HSE06.", "The remaining notes are on the crystal's structure and ground state.", "The crystal's structure is within 0.1 Å of space group P2_1/m.", "The crystal's relaxation began in space group Pmmn with 6 atoms in the primitive cell, and didn't keep that symmetry.", "The magnetic order is undecided, since an order that lay near or below parallel spins in rougher runs has no final run on this structure."]}, "run_times": {"this_property": ["HSE06 single point with band energies, 2 runs (12 atoms, 24 k-points, bands at 8 k-points, spin-polarised): 24 to 34 min each on 16 vCPUs (Intel Xeon).", "PBEsol+U single point, 2 runs (12 atoms, 8 k-points, spin-polarised): 35 s to 6.7 min each on 4 vCPUs (Intel Xeon).", "PBEsol+U search for the lowest filling of the orbitals (12 atoms, 8 k-points, spin-polarised, light settings): 7.6 min on 4 vCPUs (Intel Xeon).", "Together these used 16 vCPU-hours."]}}